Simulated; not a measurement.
{"formula": "AmOBr", "space_group": "P4/nmm", "property": "magnetic ground state among collinear orders", "method": {"name": "r²SCAN", "program": "dft", "known_error": "On compounds of Ce, Yb and the actinides in our tests, it told rightly whether a magnet has a net moment or is an antiferromagnet in 29 of 41, and gave moments to 30 of 43 that have no magnetic order."}, "notes": ["The moments are spins alone, and a site's is that within a sphere whose radius is about 0.4 of its atom's shortest bond.", "The values with spin–orbit coupling rest on a further run, with no atom moved and the spins started along c. All the others leave it out.", "The polarisation is averaged over about 0.1 eV.", "Nearly all the compounds of Am from which the hull is built are copies of like elements' compounds, so a missing competing phase is likelier than usual.", "A partly filled 5f shell has several states in r²SCAN, and a calculation can end in one that is up to 0.1 eV per atom above the lowest, with another gap and another ranking of the magnetic orders. In our tests against measurement, r²SCAN bound trivalent americium too weakly, by about 0.8 eV for each Am atom, and tetravalent by 0.4. So it can make americium divalent where it really isn't.", "The moments on americium are the spins alone, without the orbital moment. In trivalent americium, the usual kind, the orbital moment cancels the spin, so americium may really have no moment.", "r²SCAN can give a metal moments that are too large, or that the real one lacks, and can choose the wrong order."], "caution": "Some of these results are doubtful; see the notes after them.", "structure": {"origin_choice": 2, "cell": {"a": 3.937, "c": 8.488}, "sites": [["Am", "2c", 0.25, 0.25, 0.1445], ["O", "2a", 0.75, 0.25, 0], ["Br", "2c", 0.25, 0.25, 0.6651]], "relaxed_in": "r²SCAN", "starting_structure": "a measured one from the Crystallography Open Database"}, "values": {"magnetic_order": "ferromagnetic", "kind_of_order_is_decided_in_this_method": false, "net_moment_μB_per_formula_unit": 6.0, "magnetisation_T": 1.06, "site_moments_μB": {"Am": 5.43, "O": -0.07}, "spin_polarisation_at_fermi_level_percent": 100, "whole_band_gap_of_the_insulating_spin_eV": 4.25, "with_spin_orbit": {"sizes_of_spin_moments_μB": {"Am": 5.24}, "net_spin_moment_μB_per_formula_unit": 5.84}, "without_it_on_the_same_k_points": {"sizes_of_spin_moments_μB": {"Am": 5.43}, "net_spin_moment_μB_per_formula_unit": 6.0}, "list_of_orders": [{"order": "parallel spins", "energy_meV_per_magnetic_atom": 0}, {"order": "spins opposed in none of the Am–Am pairs at 3.71 Å, none at 3.94 Å and all at 6.65 Å", "energy_meV_per_magnetic_atom": 0.2}, {"order": "spins opposed in all of the Am–Am pairs at 3.71 Å, none at 3.94 Å and none at 6.65 Å", "energy_meV_per_magnetic_atom": 10.8}, {"order": "spins opposed in all of the Am–Am pairs at 3.71 Å, none at 3.94 Å and all at 6.65 Å", "energy_meV_per_magnetic_atom": 10.9}]}, "ground_state": {"method": "r²SCAN", "program": "dft", "energy_above_hull_meV_per_atom": 0}, "notes_on_the_results": {"notes": ["By their coarse meshes of k-points, the list's energies can be several meV off.", "Its volume ends 9% larger and its cell's c ends 11% longer than in the measured structure from which it began, which is beyond the usual error.", "The magnetic order is undecided, since the lowest states are too close to rank with confidence. One of them has opposed spins and no net moment, and the values are for another.", "This is the lowest state found from seven collinear starts. The list's distances and energies, per Am, are from rougher runs with fewer k-points, on the structure relaxed from parallel spins. With the full k-points, and relaxed only where that promised a gain, the best other state lies 0.2 meV per Am higher. The list leaves out further states, from +11.4 up.", "It is a half-metal, with its gap in the minority spin. r²SCAN puts the filled 5f levels of americium too high and the empty ones too low, which can close a gap, and then makes its magnetic order and spin polarisation unreliable. Such salts are usually insulators, so the real crystal may well have a gap.", "Spin–orbit coupling takes the ground state's density of states at the Fermi level from 0.31 to 1.14 per eV per atom. So large a change may come from a sharp peak, and is then unreliable."]}}